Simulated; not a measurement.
{"series": "Adatoms on Si(111), with one H on each top Si atom", "what_changes": "the adatom", "about": "These values are gathered from the members' own records, and the series may have further members that aren't given here. A pair of members is compared in the methods that have both. The methods disagree on it if two put it in opposite orders, each by more than any stated margin, and it's otherwise too close to tell if one is within that margin. Signs are counted likewise. A percentage is null where the mean size is within the margin. Agreement between methods doesn't show that they're right.", "quantities": [{"quantity": "barrier for hopping, in the easiest direction, in eV", "methods_and_checks": ["Plane-wave PAW in the DFT code. Sites and paths were searched on a learned potential that was corrected to each member's first method, and were converged in every semilocal one, while any hybrid's values are single points. A barrier for hopping is the highest saddle on the lowest route that was found from the adatom's lowest site to a copy of it, less that site's energy. On flat faces, mostly of metals, r²SCAN+rVV10's barriers have a median error of 26% against 87 measurements, which misses our mark of 20%. Only 9 of them weren't on metals."], "members": [{"member": "Na", "note": "Its own record lists a doubt. Its lowest site leaves the surface's caps whole. One or two starts with the atom inside the surface's bonds to H gave no converged structure with such a bond open, which doesn't rule out a lower one.", "r²SCAN+rVV10": 0.169, "rev-vdW-DF2": 0.151, "PBEsol": 0.168, "HSE06": 0.169}, {"member": "Mg", "note": "Its own record lists a doubt, and the adatom is only metastable on the surface. The search's lowest site opens no bond of the surface's caps. A separate start, with the atom inside one of the surface's bonds to H, ended with one Si–H bond open, 0.49 eV lower in r²SCAN+rVV10. So any barriers are those of a metastable adatom, and the barrier to that reaction wasn't calculated. Any adsorption energy in this series is that of the opened structure.", "r²SCAN+rVV10": 0.009, "rev-vdW-DF2": 0.007, "PBEsol": 0.028, "HSE06": 0.004}, {"member": "Al", "note": "Its own record lists a doubt, and the adatom is only metastable on the surface. The search's lowest site opens no bond of the surface's caps. A separate start, with the atom inside one of the surface's bonds to H, ended with one Si–H bond open, 0.54 eV lower in r²SCAN+rVV10. So any barriers are those of a metastable adatom, and the barrier to that reaction wasn't calculated. Any adsorption energy in this series is that of the opened structure.", "r²SCAN+rVV10": 0.053, "rev-vdW-DF2": 0.077, "PBEsol": 0.134, "HSE06": 0.059}, {"member": "Si", "note": "Its own record lists a doubt. Its lowest site has opened a bond of the surface's caps.", "r²SCAN+rVV10": 1.226, "rev-vdW-DF2": 1.182, "PBEsol": 0.961, "HSE06": 1.294}, {"member": "Cr", "note": "Its own record lists a doubt, and the adatom is only metastable on the surface. The search's lowest site opens no bond of the surface's caps. A separate start, with the atom inside one of the surface's bonds to H, ended with one Si–H bond open, 0.06 eV lower in r²SCAN+rVV10. So any barriers are those of a metastable adatom, and the barrier to that reaction wasn't calculated. Any adsorption energy in this series is that of the opened structure.", "r²SCAN+rVV10": 0.188, "rev-vdW-DF2": 0.21, "PBEsol": 0.299, "HSE06": 0.11}, {"member": "Mn", "note": "Its own record lists a doubt, and the adatom is only metastable on the surface. A rearranged structure has an adsorption energy of -1.64 eV in r²SCAN+rVV10. The search's lowest site opens no bond of the surface's caps. A separate start, with the atom inside one of the surface's bonds to H, ended with one Si–H bond open, 0.56 eV lower in r²SCAN+rVV10. So any barriers are those of a metastable adatom (though in PBEsol the search's site stays the lower), and the barrier to that reaction wasn't calculated. Any adsorption energy in this series is that of the opened structure in r²SCAN+rVV10 and rev-vdW-DF2, and otherwise the site's.", "r²SCAN+rVV10": 0.252, "rev-vdW-DF2": 0.265, "PBEsol": 0.349, "HSE06": 0.046}, {"member": "Ni", "note": "Its own record lists a doubt, and the adatom is only metastable on the surface. The search's lowest site opens no bond of the surface's caps. A separate start, with the atom inside one of the surface's bonds to H, ended with one Si–H bond open, 2.51 eV higher in r²SCAN+rVV10. That is only a local minimum, and other such structures, which can be far lower, weren't sought.", "rev-vdW-DF2": 0.108, "PBEsol": 0.081}, {"member": "Zn", "note": "Its own record lists a doubt, and the adatom is only metastable on the surface. The search's lowest site opens no bond of the surface's caps. A separate start, with the atom inside one of the surface's bonds to H, ended with one Si–H bond open, 0.44 eV lower in r²SCAN+rVV10. So any barriers are those of a metastable adatom, and the barrier to that reaction wasn't calculated. Any adsorption energy in this series is that of the opened structure.", "r²SCAN+rVV10": 0.013, "rev-vdW-DF2": 0.006, "PBEsol": 0.021}, {"member": "Ga", "note": "Its own record lists a doubt, and the adatom is only metastable on the surface. The search's lowest site opens no bond of the surface's caps. A separate start, with the atom inside one of the surface's bonds to H, ended with one Si–H bond open, 0.10 eV lower in r²SCAN+rVV10. So any barriers are those of a metastable adatom (though in rev-vdW-DF2 and PBEsol the search's site stays the lower), and the barrier to that reaction wasn't calculated. Any adsorption energy in this series is that of the opened structure in r²SCAN+rVV10, and otherwise the site's.", "r²SCAN+rVV10": 0.079, "rev-vdW-DF2": 0.085, "PBEsol": 0.125, "HSE06": 0.072}, {"member": "Ge", "note": "Its own record lists a doubt. Its lowest site has opened a bond of the surface's caps.", "r²SCAN+rVV10": 1.061, "rev-vdW-DF2": 0.999, "PBEsol": 0.793, "HSE06": 1.138}, {"member": "Pd", "note": "Its own record lists a doubt, and the adatom is only metastable on the surface. Its lowest site leaves the surface's caps whole. One or two starts with the atom inside the surface's bonds to H gave no converged structure with such a bond open, which doesn't rule out a lower one.", "r²SCAN+rVV10": 0.171, "rev-vdW-DF2": 0.142, "HSE06": 0.229}, {"member": "Ag", "note": "Its own record lists a doubt. The search's lowest site opens no bond of the surface's caps. A separate start, with the atom inside one of the surface's bonds to H, ended with one Si–H bond open, 0.35 eV higher in r²SCAN+rVV10. That is only a local minimum, and other such structures, which can be far lower, weren't sought.", "r²SCAN+rVV10": 0.087, "rev-vdW-DF2": 0.078, "PBEsol": 0.205, "HSE06": 0.011}, {"member": "In", "note": "Its own record lists a doubt. The search's lowest site opens no bond of the surface's caps. A separate start, with the atom inside one of the surface's bonds to H, ended with one Si–H bond open, 0.21 eV higher in r²SCAN+rVV10. That is only a local minimum, and other such structures, which can be far lower, weren't sought.", "r²SCAN+rVV10": 0.091, "rev-vdW-DF2": 0.077, "PBEsol": 0.118, "HSE06": 0.121}, {"member": "Sn", "note": "Its own record lists a doubt. Its lowest site has opened a bond of the surface's caps.", "r²SCAN+rVV10": 0.869, "rev-vdW-DF2": 0.904, "PBEsol": 0.695, "HSE06": 0.936}, {"member": "Sb", "note": "Its own record lists a doubt. Its lowest site has opened a bond of the surface's caps.", "rev-vdW-DF2": 1.507, "PBEsol": 1.19}, {"member": "Pt", "note": "Its own record lists a doubt. The search's lowest site opens no bond of the surface's caps. A separate start, with the atom inside one of the surface's bonds to H, ended with one Si–H bond open, 0.28 eV higher in r²SCAN+rVV10. That is only a local minimum, and other such structures, which can be far lower, weren't sought.", "r²SCAN+rVV10": 0.475, "rev-vdW-DF2": 0.394, "PBEsol": 0.283, "HSE06": 0.515}, {"member": "Au", "note": "Its own record lists a doubt. Its lowest site has opened a bond of the surface's caps.", "r²SCAN+rVV10": 0.551, "rev-vdW-DF2": 0.576, "PBEsol": 0.336, "HSE06": 0.652}, {"member": "Pb", "note": "Its own record lists a doubt. Its lowest site has opened a bond of the surface's caps.", "r²SCAN+rVV10": 0.622, "rev-vdW-DF2": 0.695, "PBEsol": 0.579, "HSE06": 0.71}, {"member": "Bi", "note": "Its own record lists a doubt. Its lowest site has opened a bond of the surface's caps.", "rev-vdW-DF2": 1.104, "PBEsol": 1.044}], "agreement": {"margin": 0.02, "all methods": {"on_each_member's_sign": {"agree": 16, "disagree": 0, "too_close_to_tell": 3}, "on_each_pair's_order": {"agree": 141, "disagree": 17, "too_close_to_tell": 10}}, "PBEsol against rev-vdW-DF2": {"on_each_member's_sign": {"agree": 16, "disagree": 0, "too_close_to_tell": 2}, "on_each_pair's_order": {"agree": 137, "disagree": 7, "too_close_to_tell": 9}, "mean_difference": -0.0564, "mean_absolute_difference_as_percent_of_the_mean_size": 23.7, "mean_absolute_difference_in_changes_between_members_as_percent_of_their_mean_size": 29.0}, "r²SCAN+rVV10 against rev-vdW-DF2": {"on_each_member's_sign": {"agree": 14, "disagree": 0, "too_close_to_tell": 2}, "on_each_pair's_order": {"agree": 110, "disagree": 0, "too_close_to_tell": 10}, "mean_difference": 0.00425, "mean_absolute_difference_as_percent_of_the_mean_size": 7.9, "mean_absolute_difference_in_changes_between_members_as_percent_of_their_mean_size": 10.4}, "HSE06 against rev-vdW-DF2": {"on_each_member's_sign": {"agree": 13, "disagree": 0, "too_close_to_tell": 2}, "on_each_pair's_order": {"agree": 88, "disagree": 7, "too_close_to_tell": 10}, "mean_difference": 0.0149, "mean_absolute_difference_as_percent_of_the_mean_size": 18.2, "mean_absolute_difference_in_changes_between_members_as_percent_of_their_mean_size": 24.6}}}, {"quantity": "adsorption energy, in eV", "methods_and_checks": ["Plane-wave PAW in the DFT code. Sites and paths were searched on a learned potential that was corrected to each member's first method, and were converged in every semilocal one, while any hybrid's values are single points. An adsorption energy is from the clean slab and the free atom, and is negative where the atom binds. Against 26 measured adsorption energies of metal atoms, nearly all on metals, r²SCAN+rVV10's median error is 26% (0.53 eV; always guessing the measured median gives 15%), and it binds too strongly in 21. That misses our mark of 10%."], "members": [{"member": "Na", "note": "Its own record lists a doubt. Its lowest site leaves the surface's caps whole. One or two starts with the atom inside the surface's bonds to H gave no converged structure with such a bond open, which doesn't rule out a lower one.", "r²SCAN+rVV10": -0.909, "rev-vdW-DF2": -0.733, "PBEsol": -1.019, "HSE06+D3(BJ)": -0.925}, {"member": "Mg", "note": "Its own record lists a doubt, and the adatom is only metastable on the surface. The search's lowest site opens no bond of the surface's caps. A separate start, with the atom inside one of the surface's bonds to H, ended with one Si–H bond open, 0.49 eV lower in r²SCAN+rVV10. So any barriers are those of a metastable adatom, and the barrier to that reaction wasn't calculated. Any adsorption energy in this series is that of the opened structure.", "r²SCAN+rVV10": -0.601, "rev-vdW-DF2": -0.404, "PBEsol": -0.454}, {"member": "Al", "note": "Its own record lists a doubt, and the adatom is only metastable on the surface. The search's lowest site opens no bond of the surface's caps. A separate start, with the atom inside one of the surface's bonds to H, ended with one Si–H bond open, 0.54 eV lower in r²SCAN+rVV10. So any barriers are those of a metastable adatom, and the barrier to that reaction wasn't calculated. Any adsorption energy in this series is that of the opened structure.", "r²SCAN+rVV10": -1.381, "rev-vdW-DF2": -1.216}, {"member": "Si", "note": "Its own record lists a doubt. Its lowest site has opened a bond of the surface's caps.", "r²SCAN+rVV10": -2.414, "rev-vdW-DF2": -2.456, "PBEsol": -2.791, "HSE06+D3(BJ)": -2.573}, {"member": "Ti", "note": "Its own record lists a doubt, and the adatom is only metastable on the surface. A rearranged structure has an adsorption energy of -2.92 eV in r²SCAN+rVV10. Its lowest site has opened a bond of the surface's caps.", "r²SCAN+rVV10": -2.652, "rev-vdW-DF2": -2.969, "PBEsol": -3.688, "HSE06+D3(BJ)": -2.654}, {"member": "V", "note": "Its own record lists a doubt, and the adatom is only metastable on the surface. A rearranged structure has an adsorption energy of -2.33 eV in r²SCAN+rVV10. Its lowest site has opened a bond of the surface's caps.", "r²SCAN+rVV10": -2.218, "rev-vdW-DF2": -2.472, "PBEsol": -3.159, "HSE06+D3(BJ)": -1.947}, {"member": "Cr", "note": "Its own record lists a doubt, and the adatom is only metastable on the surface. The search's lowest site opens no bond of the surface's caps. A separate start, with the atom inside one of the surface's bonds to H, ended with one Si–H bond open, 0.06 eV lower in r²SCAN+rVV10. So any barriers are those of a metastable adatom, and the barrier to that reaction wasn't calculated. Any adsorption energy in this series is that of the opened structure.", "r²SCAN+rVV10": -1.046, "rev-vdW-DF2": -1.217, "PBEsol": -1.723}, {"member": "Mn", "note": "Its own record lists a doubt, and the adatom is only metastable on the surface. A rearranged structure has an adsorption energy of -1.64 eV in r²SCAN+rVV10. The search's lowest site opens no bond of the surface's caps. A separate start, with the atom inside one of the surface's bonds to H, ended with one Si–H bond open, 0.56 eV lower in r²SCAN+rVV10. So any barriers are those of a metastable adatom (though in PBEsol the search's site stays the lower), and the barrier to that reaction wasn't calculated. Any adsorption energy in this series is that of the opened structure in r²SCAN+rVV10 and rev-vdW-DF2, and otherwise the site's.", "r²SCAN+rVV10": -1.333, "rev-vdW-DF2": -1.166, "PBEsol": -1.934}, {"member": "Fe", "note": "Its own record lists a doubt, and the adatom is only metastable on the surface. A rearranged structure has an adsorption energy of -3.21 eV in r²SCAN+rVV10. The search's lowest site opens no bond of the surface's caps. A separate start, with the atom inside one of the surface's bonds to H, ended with one Si–H bond open, 1.32 eV higher in r²SCAN+rVV10. That is only a local minimum, and the search itself converged a lower one with such a bond open, 0.82 eV above its lowest site.", "r²SCAN+rVV10": -2.591, "rev-vdW-DF2": -2.795, "PBEsol": -3.728, "HSE06+D3(BJ)": -1.408}, {"member": "Co", "note": "Its own record lists a doubt, and the adatom is only metastable on the surface. A rearranged structure has an adsorption energy of -3.25 eV in r²SCAN+rVV10. The search's lowest site opens no bond of the surface's caps. A separate start, with the atom inside one of the surface's bonds to H, ended with one Si–H bond open, 1.15 eV higher in r²SCAN+rVV10. That is only a local minimum, and other such structures, which can be far lower, weren't sought.", "r²SCAN+rVV10": -3.112, "rev-vdW-DF2": -3.482, "PBEsol": -4.463, "HSE06+D3(BJ)": -2.126}, {"member": "Ni", "note": "Its own record lists a doubt, and the adatom is only metastable on the surface. The search's lowest site opens no bond of the surface's caps. A separate start, with the atom inside one of the surface's bonds to H, ended with one Si–H bond open, 2.51 eV higher in r²SCAN+rVV10. That is only a local minimum, and other such structures, which can be far lower, weren't sought.", "r²SCAN+rVV10": -3.969, "rev-vdW-DF2": -4.002, "PBEsol": -4.909, "HSE06+D3(BJ)": -3.102}, {"member": "Cu", "note": "Its own record lists a doubt, and the adatom is only metastable on the surface. A rearranged structure has an adsorption energy of -2.23 eV in r²SCAN+rVV10. The search's lowest site opens no bond of the surface's caps. A separate start, with the atom inside one of the surface's bonds to H, ended with one Si–H bond open, 0.37 eV higher in r²SCAN+rVV10. That is only a local minimum, and other such structures, which can be far lower, weren't sought.", "r²SCAN+rVV10": -1.506, "rev-vdW-DF2": -1.091, "PBEsol": -1.944, "HSE06+D3(BJ)": -1.055}, {"member": "Zn", "note": "Its own record lists a doubt, and the adatom is only metastable on the surface. The search's lowest site opens no bond of the surface's caps. A separate start, with the atom inside one of the surface's bonds to H, ended with one Si–H bond open, 0.44 eV lower in r²SCAN+rVV10. So any barriers are those of a metastable adatom, and the barrier to that reaction wasn't calculated. Any adsorption energy in this series is that of the opened structure.", "r²SCAN+rVV10": -0.537, "rev-vdW-DF2": -0.178, "PBEsol": -0.433}, {"member": "Ga", "note": "Its own record lists a doubt, and the adatom is only metastable on the surface. The search's lowest site opens no bond of the surface's caps. A separate start, with the atom inside one of the surface's bonds to H, ended with one Si–H bond open, 0.10 eV lower in r²SCAN+rVV10. So any barriers are those of a metastable adatom (though in rev-vdW-DF2 and PBEsol the search's site stays the lower), and the barrier to that reaction wasn't calculated. Any adsorption energy in this series is that of the opened structure in r²SCAN+rVV10, and otherwise the site's.", "r²SCAN+rVV10": -0.925, "rev-vdW-DF2": -0.87, "PBEsol": -1.262}, {"member": "Ge", "note": "Its own record lists a doubt. Its lowest site has opened a bond of the surface's caps.", "r²SCAN+rVV10": -2.001, "rev-vdW-DF2": -2.025, "PBEsol": -2.307, "HSE06+D3(BJ)": -2.101}, {"member": "Zr", "note": "Its own record lists a doubt, and the adatom is only metastable on the surface. A rearranged structure has an adsorption energy of -4.12 eV in r²SCAN+rVV10. Its lowest site has opened a bond of the surface's caps.", "r²SCAN+rVV10": -3.546, "rev-vdW-DF2": -3.969, "PBEsol": -4.596, "HSE06+D3(BJ)": -3.867}, {"member": "Nb", "note": "Its own record lists a doubt, and the adatom is only metastable on the surface. A rearranged structure has an adsorption energy of -4.12 eV in r²SCAN+rVV10. Its lowest site has opened a bond of the surface's caps.", "r²SCAN+rVV10": -3.389, "rev-vdW-DF2": -3.907, "PBEsol": -4.702, "HSE06+D3(BJ)": -3.497}, {"member": "Mo", "note": "Its own record lists a doubt, and the adatom is only metastable on the surface. Its lowest site has opened a bond of the surface's caps.", "r²SCAN+rVV10": -2.416, "rev-vdW-DF2": -3.186, "PBEsol": -4.076, "HSE06+D3(BJ)": -2.421}, {"member": "Ru", "note": "Its own record lists a doubt, and the adatom is only metastable on the surface. A rearranged structure has an adsorption energy of -4.87 eV in r²SCAN+rVV10. The search's lowest site opens no bond of the surface's caps. A separate start, with the atom inside one of the surface's bonds to H, gives no value, as it stuck in a high minimum in r²SCAN+rVV10, from which rev-vdW-DF2 relaxed on to a lower structure or spin.", "r²SCAN+rVV10": -4.116, "rev-vdW-DF2": -4.621, "PBEsol": -5.673, "HSE06+D3(BJ)": -3.427}, {"member": "Rh", "note": "Its own record lists a doubt, and the adatom is only metastable on the surface. The search's lowest site opens no bond of the surface's caps. A separate start, with the atom inside one of the surface's bonds to H, ended with one Si–H bond open, 1.15 eV higher in r²SCAN+rVV10. That is only a local minimum, and other such structures, which can be far lower, weren't sought.", "r²SCAN+rVV10": -4.577, "rev-vdW-DF2": -4.839, "PBEsol": -5.76, "HSE06+D3(BJ)": -4.052}, {"member": "Pd", "note": "Its own record lists a doubt, and the adatom is only metastable on the surface. Its lowest site leaves the surface's caps whole. One or two starts with the atom inside the surface's bonds to H gave no converged structure with such a bond open, which doesn't rule out a lower one.", "r²SCAN+rVV10": -3.531, "rev-vdW-DF2": -3.032, "PBEsol": -3.862, "HSE06+D3(BJ)": -3.043}, {"member": "Ag", "note": "Its own record lists a doubt. The search's lowest site opens no bond of the surface's caps. A separate start, with the atom inside one of the surface's bonds to H, ended with one Si–H bond open, 0.35 eV higher in r²SCAN+rVV10. That is only a local minimum, and other such structures, which can be far lower, weren't sought.", "r²SCAN+rVV10": -0.625, "rev-vdW-DF2": -0.465, "PBEsol": -0.93, "HSE06+D3(BJ)": -0.52}, {"member": "In", "note": "Its own record lists a doubt. The search's lowest site opens no bond of the surface's caps. A separate start, with the atom inside one of the surface's bonds to H, ended with one Si–H bond open, 0.21 eV higher in r²SCAN+rVV10. That is only a local minimum, and other such structures, which can be far lower, weren't sought.", "r²SCAN+rVV10": -0.76, "rev-vdW-DF2": -0.787, "PBEsol": -1.095, "HSE06+D3(BJ)": -0.953}, {"member": "Sn", "note": "Its own record lists a doubt. Its lowest site has opened a bond of the surface's caps.", "r²SCAN+rVV10": -1.55, "rev-vdW-DF2": -1.615, "PBEsol": -1.773, "HSE06+D3(BJ)": -1.74}, {"member": "Sb", "note": "Its own record lists a doubt. Its lowest site has opened a bond of the surface's caps.", "r²SCAN+rVV10": -1.489, "rev-vdW-DF2": -1.598, "PBEsol": -1.656, "HSE06+D3(BJ)": -1.655}, {"member": "Hf", "note": "Its own record lists a doubt, and the adatom is only metastable on the surface. A rearranged structure has an adsorption energy of -4.61 eV in r²SCAN+rVV10. Its lowest site has opened a bond of the surface's caps.", "r²SCAN+rVV10": -4.07, "rev-vdW-DF2": -3.939, "PBEsol": -4.706, "HSE06+D3(BJ)": -4.035}, {"member": "Ta", "note": "Its own record lists a doubt, and the adatom is only metastable on the surface. A rearranged structure has an adsorption energy of -4.90 eV in r²SCAN+rVV10. Its lowest site has opened a bond of the surface's caps.", "r²SCAN+rVV10": -4.462, "rev-vdW-DF2": -4.504, "PBEsol": -5.547, "HSE06+D3(BJ)": -4.361}, {"member": "Re", "note": "Its own record lists a doubt, and the adatom is only metastable on the surface. A rearranged structure has an adsorption energy of -4.52 eV in r²SCAN+rVV10. Its lowest site has opened a bond of the surface's caps.", "r²SCAN+rVV10": -4.092, "rev-vdW-DF2": -4.234, "HSE06+D3(BJ)": -3.62}, {"member": "Os", "note": "Its own record lists a doubt, and the adatom is only metastable on the surface. Its lowest site has opened a bond of the surface's caps.", "r²SCAN+rVV10": -5.452, "rev-vdW-DF2": -5.693, "PBEsol": -6.769, "HSE06+D3(BJ)": -5.005}, {"member": "Ir", "note": "Its own record lists a doubt. The search's lowest site opens no bond of the surface's caps. A separate start, with the atom inside one of the surface's bonds to H, ended with one Si–H bond open, 1.10 eV higher in r²SCAN+rVV10. That is only a local minimum, and the search itself converged a lower one with such a bond open, 0.40 eV above its lowest site.", "r²SCAN+rVV10": -5.586, "rev-vdW-DF2": -5.697, "PBEsol": -6.705, "HSE06+D3(BJ)": -5.235}, {"member": "Pt", "note": "Its own record lists a doubt. The search's lowest site opens no bond of the surface's caps. A separate start, with the atom inside one of the surface's bonds to H, ended with one Si–H bond open, 0.28 eV higher in r²SCAN+rVV10. That is only a local minimum, and other such structures, which can be far lower, weren't sought.", "r²SCAN+rVV10": -4.919, "rev-vdW-DF2": -4.594, "PBEsol": -5.52, "HSE06+D3(BJ)": -4.627}, {"member": "Au", "note": "Its own record lists a doubt. Its lowest site has opened a bond of the surface's caps.", "r²SCAN+rVV10": -1.614, "rev-vdW-DF2": -1.375, "PBEsol": -1.764, "HSE06+D3(BJ)": -1.284}, {"member": "Pb", "note": "Its own record lists a doubt. Its lowest site has opened a bond of the surface's caps.", "r²SCAN+rVV10": -1.265, "rev-vdW-DF2": -1.387, "PBEsol": -1.52, "HSE06+D3(BJ)": -1.476}, {"member": "Bi", "note": "Its own record lists a doubt. Its lowest site has opened a bond of the surface's caps.", "r²SCAN+rVV10": -1.094, "rev-vdW-DF2": -1.311, "PBEsol": -1.34, "HSE06+D3(BJ)": -1.336}], "agreement": {"margin": 0.02, "all methods": {"on_each_member's_sign": {"agree": 34, "disagree": 0}, "on_each_pair's_order": {"agree": 496, "disagree": 59, "too_close_to_tell": 6}}, "rev-vdW-DF2 against r²SCAN+rVV10": {"on_each_member's_sign": {"agree": 34, "disagree": 0}, "on_each_pair's_order": {"agree": 529, "disagree": 23, "too_close_to_tell": 9}, "mean_difference": -0.0612, "mean_absolute_difference_as_percent_of_the_mean_size": 9.2, "mean_absolute_difference_in_changes_between_members_as_percent_of_their_mean_size": 18.5}, "PBEsol against r²SCAN+rVV10": {"on_each_member's_sign": {"agree": 32, "disagree": 0}, "on_each_pair's_order": {"agree": 466, "disagree": 23, "too_close_to_tell": 7}, "mean_difference": -0.673, "mean_absolute_difference_as_percent_of_the_mean_size": 27.4, "mean_absolute_difference_in_changes_between_members_as_percent_of_their_mean_size": 32.6}, "HSE06+D3(BJ) against r²SCAN+rVV10": {"on_each_member's_sign": {"agree": 28, "disagree": 0}, "on_each_pair's_order": {"agree": 346, "disagree": 28, "too_close_to_tell": 4}, "mean_difference": 0.21, "mean_absolute_difference_as_percent_of_the_mean_size": 11.6, "mean_absolute_difference_in_changes_between_members_as_percent_of_their_mean_size": 26.2}}}]}